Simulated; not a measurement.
{"formula": "NbTeSe", "space_group": "R3m", "property": "relaxed structure and formation energy", "method": {"name": "r²SCAN+rVV10", "program": "dft", "known_error": "On layered crystals in our tests, it missed measured formation enthalpies by 0.08 eV per atom and volumes by 1.9% on average. Its competing phases and elements may have used one too. Put on one zero, their energies agreed within 0.13 meV per atom in nine of ten, but about one magnetic run in fifty ended in another state."}, "notes": ["A learned potential took the relaxation's first steps, and DFT finished it. No distortion of lower symmetry was looked for, except any that an order of spins or orbitals brings, so the crystal may be unstable against one.", "The values with spin–orbit coupling rest on a further run, with no atom moved and the spins started along c. All the others leave it out.", "The hull is built from a list of measured and predicted phases of these elements, in the same method. Most of those were relaxed by a learned potential and then loosely by DFT, which in a few left the potential's cell as it was.", "In our tests the cohesive energies of 22 transition metals missed by 0.4 eV per atom on average, and a compound carries its elements' errors in proportion.", "The states at the Fermi level are averaged over about 0.1 eV.", "The formation energy is relative to bcc Nb, trigonal Te and trigonal Se.", "Our list of phases has no other structure of this formula, so none was compared.", "r²SCAN+rVV10 can give a metal moments that are too large, or that the real one lacks, and can choose the wrong order."], "caution": "Some of these results are doubtful; see the notes after them.", "values": {"formation_energy_eV_per_atom": -0.772, "energy_above_hull_meV_per_atom": 16, "cohesive_energy_eV_per_atom": 4.76, "band_gap_eV": 0.0, "states_at_fermi_level_per_eV_per_atom": 0.4, "unenhanced_sommerfeld_coefficient_mJ_per_K2_per_mol_of_atoms": 0.94, "density_g_per_cm3": 6.67, "volume_Å3_per_atom": 24.84, "magnetic_order": "ferromagnetic", "kind_of_order_is_decided_in_this_method": false, "net_moment_μB_per_formula_unit": 0.84, "formation_energy_with_spin_orbit_eV_per_atom": -0.769, "band_gap_with_spin_orbit_eV": 0.0, "states_at_fermi_level_with_spin_orbit_per_eV_per_atom": 0.41, "dimensions_of_bonding": 2, "is_polar": true, "nearest_neighbours_Å": {"Nb–Se": 2.6, "Nb–Te": 2.81}, "neighbours": {"Nb": "3 Se at 2.60 Å and 3 Te at 2.81 Å [NbSe₃Te₃ trigonal prism]", "Te": "3 Nb at 2.81 Å", "Se": "3 Nb at 2.60 Å"}, "shortest_distances_of_other_pairs_Å": {"Nb–Nb": 3.59}, "lowest_mixture_of_other_formulas": [{"formula": "Nb5Se8", "space_group": "P6_3/mmc", "share_of_atoms": 0.542, "formation_energy_eV_per_atom": -1.054, "structure_is_by_analogy": true}, {"formula": "NbTe2", "space_group": "C2/m", "share_of_atoms": 0.25, "formation_energy_eV_per_atom": -0.547, "structure_is_from": "the Materials Project"}, {"formula": "NbTe4", "space_group": "P4/ncc", "share_of_atoms": 0.208, "formation_energy_eV_per_atom": -0.385, "structure_is_from": "the Materials Project"}], "energy_above_that_mixture_meV_per_atom": 16}, "structure": {"cell": {"a": 3.586, "c": 20.068}, "sites": [["Nb", "3a", 0, 0, 0], ["Te", "3a", 0, 0, 0.4283], ["Se", "3a", 0, 0, 0.2548]], "relaxed_in": "r²SCAN+rVV10", "before_relaxation": {"source": "a calculated one, made by putting other elements into a structure from the Materials Project or the Crystallography Open Database and relaxing it with the learned potential PET-OMat", "space_group": "R3m", "cell": {"a": 3.593, "c": 20.924}, "sites": [["Nb", "3a", 0, 0, 0], ["Te", "3a", 0, 0, 0.4249], ["Se", "3a", 0, 0, 0.2568]]}}, "notes_on_the_results": {"notes": ["Through its 3 Te and 3 Se, Nb shares edges with 6 Nb.", "The strongest bonds, judged by their lengths, form layers, and the shortest contact between those is Te–Se at 3.82 Å.", "The magnetic order is undecided, since the lowest states are too close to rank with confidence."]}, "run_times": {"relaxation_and_ground_state": ["r²SCAN+rVV10 single point, 13 runs: from 4 s (3 atoms, 722 k-points, light settings) to 98 s (12 atoms, 200 k-points, spin-polarised, light settings) on 4 vCPUs, summing to 6.0 min.", "r²SCAN+rVV10 relaxation, 3 runs (spin-polarised): from 18 s (3 atoms, 500 k-points, 7 steps) to 2.1 min (3 atoms, 3,200 k-points, 6 steps) on 4 vCPUs, summing to 3.5 min.", "r²SCAN+rVV10 relaxation, 2 runs (spin-polarised): 6 s (6 atoms, 1,600 k-points, 6 steps) and 7 s (12 atoms, 800 k-points, 4 steps) on one H100 GPU.", "r²SCAN+rVV10 single point with band energies, 2 runs (3 atoms, 3,200 k-points, spin-polarised): 18 s (bands at 36 k-points) and 36 s (bands at 300 k-points) on 4 vCPUs.", "r²SCAN+rVV10 single point with density of states (3 atoms, 2,048 k-points, spin-polarised): 64 s on 4 vCPUs (Intel Xeon Platinum 8259CL).", "r²SCAN+rVV10+SOC single point with density of states (3 atoms, 2,048 k-points): 6.5 min on 4 vCPUs (Intel Xeon Platinum 8488C).", "Together these used 72 vCPU-minutes and 13 s of an H100."]}}